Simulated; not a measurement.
{"formula": "RbCr4O8", "space_group": "I4/m", "property": "optical response and colour of a metal", "method": {"name": "r²SCAN+U (U = 1 eV on Cr)", "program": "dft", "known_error": "In our tests on 21 metals, its reflectance near 633 nm missed the measured one by 4 percentage points in the median, but by 19 to 28 in copper, TiN and AuAl₂, and in an earlier test by 38 in VN."}, "notes": ["The spectrum is that of independent particles, without local fields or spin–orbit coupling. The free electrons' damping isn't calculated, but taken as 0.1 eV. The transitions between bands are smeared by 0.1 eV, and their lifetimes, which would smooth peaks and dips, are left out.", "A reflectance is a flat surface's at normal incidence, and the colour is that of its mirror reflection in daylight. They and ε are means over polarisations. The film is free-standing and has that mean ε, and the sunlight is AM1.5G. The sphere is far smaller than the wavelength, and a value for a range is a mean over photon energy. The dip is the lowest clear local minimum from 390 to 750 nm, and its place is only rough.", "These are the figures of the magnetic order that is given, and can change much with that order. The plasma energy and colour can be far off if the moments are false.", "The remaining notes are on the crystal's structure and ground state.", "r²SCAN+U can choose the wrong magnetic order, or give one to a crystal that really has none."], "caution": "Some of these results are doubtful; see the notes after them.", "values": {"unscreened_plasma_energy_of_free_electrons_eV": null, "polarisation_of_plasmon_and_onset": "none, as they are those of the mean ε", "lowest_plasmon_eV": null, "interband_onset_eV": null, "reflectance_percent": {"450 nm": 14, "550 nm": 12, "633 nm": 7, "650 nm": 7}, "permittivity_at_633_nm": {"ε1": 2.3, "ε2": 1.1}, "dip_in_reflectance": {"wavelength_nm": 650, "reflectance_percent": 6}, "interband_ε2": {"0.5 eV": 10, "0.75 eV": 9.7, "1 eV": 13, "1.25 eV": 8.4, "1.5 eV": 5.7, "2 eV": 0.96, "3 eV": 0.61, "5 eV": 6.9}, "colour_CIELAB": {"L*": 39, "a*": -4, "b*": -9, "C*": 10}, "sunlight_absorbed_by_an_opaque_piece_percent": 76, "daylight_through_a_10_nm_film_percent": 87, "width_of_hyperbolic_range_eV": 0.0, "absorption_of_a_small_sphere_in_water_um2_per_um3": {"400 to 700 nm": 4.9, "700 to 1350 nm": 14}, "mean_interband_ε2_from_800_to_2500_nm": 9.4}, "structure": {"cell": {"a": 9.82, "c": 2.963}, "sites": [["Rb", "2a", 0, 0, 0], ["Cr", "8h", 0.1533, 0.3375, 0], ["O", "8h", 0.0385, 0.663, 0], ["O", "8h", 0.2947, 0.6556, 0]], "relaxed_in": "r²SCAN+U (U = 1 eV on Cr)", "starting_structure": "a measured one from the Crystallography Open Database"}, "ground_state": {"method": "r²SCAN+U", "program": "dft", "energy_above_hull_meV_per_atom": 19, "magnetic_order": "ferromagnetic"}, "notes_on_the_results": {"notes": ["In this method it is a semimetal, whose few free carriers depend on how the Fermi level is smeared. Their plasma energy comes out about 0.8 eV (0.6 across c and 1.0 along c), which is too rough to count as a value, and the plasmon gets none either.", "Up to 8 eV, the mean ε₂ of the transitions between bands has local peaks of 13 at 1.0 eV, 7.1 at 4.9 eV and 6.9 at 6.3 eV. It is already over 1 at 0.3 eV, the lowest energy that is looked at, so no onset is given. But it falls under 1 higher up. Counting only energies below 5 eV, it stays there longest from 2.42 eV, and that stretch ends at 3.30 eV.", "Between 0.5 and 5 eV, a small sphere of it in water absorbs with its most prominent peak at 1.59 eV, where its cross-section for each volume is 23 μm² per μm³ and ε is 0.16 + 3.9i. By 5 eV that cross-section has risen further, to 31. The sphere's plasmon needs ε₁ near −3.5 and a small ε₂.", "From 1.44 eV to 1.55 eV, ε₁ is negative for one polarisation and positive for another, and that is the widest of several such stretches. But to count as hyperbolic it has to be larger in size than ε₂ in both, and no such range is 0.05 eV wide. Within that stretch it comes nearest at 1.48 eV, where ε is 0.37 + 5.8i across c and −0.24 + 6.8i along c.", "The remaining notes are on the crystal's structure and ground state.", "The crystal's relaxation began in space group C2/m with 13 atoms in the primitive cell, and ended within 0.03 Å of the higher symmetry of space group I4/m.", "The crystal comes out as a metal with its U, which suits insulators: a U favours moments, and an order of charges or orbitals that would open a gap can be missed."]}, "run_times": {"this_property": ["r²SCAN+U single point with independent-particle optics (13 atoms, 640 k-points, 68 empty bands, spin-polarised): 4.1 h on 16 vCPUs (AMD EPYC)."]}}